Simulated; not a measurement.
{"formula": "SrZn5", "space_group": "P6/mmm", "property": "vacancy", "of": {"defect": "Zn vacancy", "site": ["Zn", "2c", "1/3", "2/3", 0], "charge": 0}, "method": {"name": "r²SCAN supercell, relaxed in a fixed cell", "program": "dft", "known_error": "In 25 pure metals the vacancy's energy was 0.3 eV from the measured one on average and up to 1.1 eV off; no alloy or metallic compound was checked, and of magnetic compounds only two oxides, whose O vacancies were 0.3 and 0.9 eV too high."}, "notes": ["It is in a supercell of 54 atoms that repeats every 9.5 Å.", "Its cell was run without spin, so no moment was looked for.", "In the compound the chemical potential of Zn is at most its element's, and wherever it is lower, the vacancy costs less by as much.", "An element's sites are numbered in the order in which the structure lists them.", "The remaining notes are on the crystal's structure and ground state.", "A real form can lie above another if it is made at high pressure or temperature. DFT can also misrank two forms, as r²SCAN puts rutile above anatase, and hcp Co above bcc."], "structure": {"cell": {"a": 5.476, "c": 4.2}, "sites": [["Sr", "1a", 0, 0, 0], ["Zn", "2c", "1/3", "2/3", 0], ["Zn", "3g", 0.5, 0, 0.5]], "relaxed_in": "r²SCAN", "starting_structure": "a calculated one from the Materials Project"}, "values": {"formation_energy_with_its_atom_put_in_its_element_eV": 0.8, "the_same_with_no_atom_moved_eV": 0.9, "element_as": "hcp Zn (space group P6_3/mmc)", "change_of_net_moment_muB": null}, "ground_state": {"method": "r²SCAN", "program": "dft", "energy_above_hull_meV_per_atom": 27, "magnetic_order": "none"}, "notes_on_the_results": {"notes": ["Of the sites that DFT relaxed, the cheapest is Zn1.", "Relaxing moves the nearest atoms: 6 Zn by 0.02 Å inwards.", "A learned potential (PET-OMat) gave DFT its first guesses, and found no other low minimum by pushing the atoms around this vacancy. Also relaxed: Zn2, 0.32 eV higher (its largest move is Zn's 0.09 Å). That comparison is only on the relaxation's coarser k-points.", "The remaining notes are on the crystal's structure and ground state.", "The crystal lies 27 meV per atom above another structure of this formula, a measured one (COD 2310336) in space group Pnma."]}, "run_times": {"this_property": ["The learned potential PET-OMat, relaxations of a supercell with a vacancy (53 atoms, 2 defect positions): 24 s on 16 vCPUs (Intel Xeon).", "r²SCAN relaxation in a fixed cell, 3 runs (3×3×3 k-mesh, 4 steps): from 33 s (54 atoms) to 43 s (53 atoms) on 16 vCPUs (Intel Xeon), summing to 1.9 min.", "r²SCAN single point, 4 runs: from 9 s (6 atoms, 243 k-points) to 54 s (53 atoms, 3×3×3 k-mesh) on 4 vCPUs, summing to 2.1 min.", "r²SCAN single point (53 atoms, 180 k-points): 87 s on 16 vCPUs (Intel Xeon).", "Together these used 68 vCPU-minutes.", "Its runs, timed or not, include those on the perfect crystal, but not any shared ones behind its element's energy."]}}